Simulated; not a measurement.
{"formula": "BaGe4O9", "space_group": "P321", "property": "point defect", "of": {"defect": "C on O's site", "site": ["O", "6g", 0.2502, 0.5137, 0.3256]}, "method": {"name": "r²SCAN supercell at one k-point, searched from several starting structures in PBEsol, relaxed in VASP, given its energies by single points in our DFT code, corrected for its size, and set against HSE06's band edges, with VASP's changes of energy in a larger supercell of 168 atoms", "program": "VASP 6.6.1 for the supercells' structures, with our DFT code for their energies, our DFT code for the band edges and the permittivity, and pydefect 0.10.1 for the correction", "known_error": "Twenty-four acceptors' levels were 0.26 eV from measured ones on average, and mostly too deep; formation energies were 0.5 eV off for Schottky and Frenkel pairs, nearly all in halides, and a like calculation of neutral oxygen vacancies was 0.8 eV off; those tests had no larger supercell, with which 21 acceptors' error fell from 0.22 to 0.16 eV. All those tests but the oxygen vacancies' had VASP's energies for the supercells, and not our DFT code's. The cells weren't relaxed again in our DFT code, which would usually change the energies only slightly. A capture's relaxation and emission peak are more sensitive to that."}, "notes": ["The remaining notes are on the crystal's structure and ground state.", "The gap in r²SCAN is typically 20 to 30% too narrow, by our tests."], "caution": "Some of these results are doubtful; see the notes after them.", "structure": {"cell": {"a": 11.649, "c": 4.755}, "sites": [["Ba", "3e", 0.332, 0, 0], ["Ge", "1a", 0, 0, 0], ["Ge", "2d", "1/3", "2/3", 0.1011], ["Ge", "3f", 0.821, 0, 0.5], ["Ge", "6g", 0.1498, 0.6625, 0.5916], ["O", "3f", 0.5179, 0, 0.5], ["O", "6g", 0.0636, 0.1518, 0.2352], ["O", "6g", 0.1115, 0.7868, 0.6916], ["O", "6g", 0.182, 0.5885, 0.8752], ["O", "6g", 0.2502, 0.5137, 0.3256]], "relaxed_in": "r²SCAN", "starting_structure": "a calculated one from the Materials Project"}, "values": {"host_band_gap_eV": 5.2, "stable_charges": [4, 2, 0, -1, -2], "further_charges_may_be_stable": true, "transition_levels": [{"charges": "+4/+2", "above_valence_band_eV": 2.17, "below_conduction_band_eV": 3.02}, {"charges": "+2/0", "above_valence_band_eV": 2.54, "below_conduction_band_eV": 2.66}, {"charges": "0/-1", "above_valence_band_eV": 4.14, "below_conduction_band_eV": 1.06}, {"charges": "-1/-2", "above_valence_band_eV": 4.9, "below_conduction_band_eV": 0.3}], "formation_energy_with_fermi_level_at_valence_band_top_eV": {"+4": -5.54, "+3": -3.08, "+2": -1.19, "+1": 1.5, "0": 3.88, "-1": 8.02, "-2": 12.92}, "formation_energy_with_fermi_level_in_mid_gap_eV": 3.88, "growth_for_these_energies": {"favours_the_defect": "most", "chemical_potentials_from_elements_at_0_K_eV": {"C": 0.0, "O": -2.81}, "in_equilibrium_with": ["elemental C", "elemental Ge", "solid BaGeO₃ from OQMD"]}, "unpaired_electrons": {"+4": 0, "+2": 0, "0": 0, "-1": 1, "-2": 0}}, "ground_state": {"method": "r²SCAN", "program": "our DFT code", "energy_above_hull_meV_per_atom": 0, "magnetic_order": "none"}, "notes_on_the_results": {"notes": ["The perfect crystal gains by a distortion that a defect or a carrier set off in another calculation, so it is probably unstable at 0 K, and these numbers are for the undistorted form.", "Charges from +4 to −2 were calculated, in a supercell of 84 atoms whose images lie 9.5 Å apart. There, at one mean-value k-point, away from Γ, VASP relaxed 148 defect structures with PBEsol, and then, with r²SCAN, the best at each charge that the defect held. A relaxation stops, often at its first step in the second functional, once it is predicted to gain under 4 meV more in the first or 8 meV in the second, and that gain is counted. One that runs out of steps may have up to 50 meV left. The size correction (after Kumagai and Oba) uses a static permittivity of 9.8 to 12.0 by axis. Each of three sites of O had its own search through the charges. The numbers here are for the site O5, on which the defect costs least in r²SCAN, to within 0.05 eV, at a charge of 0. Of the five sites that O has, only three were calculated.", "Aligned by the mean electrostatic potential, HSE06's valence-band top lies 0.82 eV below r²SCAN's, and its conduction-band bottom 0.34 eV above r²SCAN's, whose gap is 4.04 eV with the supercell's settings. Unless it is said below, a deep level stays put while those edges move, so its depth changes by that edge's shift.", "The formation energies and levels are from single points in our DFT code with r²SCAN, at the same k-point, on the structures that VASP relaxed: the perfect cell's and the defect's at charges of +4, +3, +2, +1, 0, −1 and −2. The elements' energies are our DFT code's too, as the chemical potentials are. The structures, the spins, the orbitals that decide which states count, the changes in the larger supercell and the relaxation that follows a capture are VASP's. So are r²SCAN's own gap and band edges above, and the energy by which the perfect crystal traps a carrier, which therefore compares only roughly with the energies here. Any other structure's energy is VASP's, plus the two codes' difference at the nearest of those charges.", "With r²SCAN, VASP also relaxed the states that are stable or nearly so in a larger supercell, of 168 atoms whose images lie 12.6 Å apart, and corrected them likewise. That changed their energies by +0.89 eV at +4, +0.86 eV at +3, +0.90 eV at +2, +0.13 eV at +1, +0.02 eV at 0, +0.01 eV at −1 and +0.22 eV at −2. The results include those changes, while the structures, the relaxation that follows a capture and any other state's energy are the first cell's. Counting from the valence-band top, the first cell alone gave (+4/+2) at 2.17 eV; (+2/0) at 2.97 eV; (0/−1) at 4.15 eV; (−1/−2) at 4.70 eV. A still larger cell might move (+2/0), (−1/−2) and the formation energy by up to as much again, either way.", "The level (+4/+2) takes more than one electron at once (negative U), and there the charge +3 lies 0.29 eV higher. The level (+2/0) takes more than one electron at once (negative U), and there the charge +1 lies 0.16 eV higher.", "At a charge of −2, it has 1 O at 1.33 Å and 1 Ge at 2.03 Å, where O had 2 Ge at 1.74 to 1.88 Å (of which 1 Ge is now 2.01 Å away), and lies 0.7 Å off the site, and one O atom has moved 2.1 Å towards the defect's site. At a charge of −1, with one unpaired electron and 59% of the atoms' spin on one C, it has 1 O at 1.35 Å and 2 Ge at 1.90 to 1.95 Å, where O had 2 Ge at 1.74 to 1.88 Å, and one O atom has moved 1.8 Å towards the defect's site. At a charge of 0, it has 1 O at 1.24 Å and 1 Ge at 2.00 Å, where O had 2 Ge at 1.74 to 1.88 Å (of which 1 Ge is now 1.97 Å away), and one O atom has moved 2.2 Å towards the defect's site. At a charge of +2, it has 2 O at 1.27 Å, where O had 2 Ge at 1.74 to 1.88 Å (of which 2 Ge are now 1.97 to 3.29 Å away), and lies 1.5 Å off the site, and one O atom has moved 4.1 Å off its site. At a charge of +4, it has 2 O at 1.27 Å and 1 Ge at 1.93 Å, where O had 2 Ge at 1.74 to 1.88 Å (of which 1 Ge is now 3.05 Å away), and lies 1.2 Å off the site, and one O atom has moved 3.0 Å towards the defect's site.", "No figures are given for its capture of a hole at a charge of +1, since the larger supercell changed the energies of the two charges very unequally, but the atoms' relaxation between them was calculated only in the smaller one.", "At a charge of +4, +2 and 0 at least one starting structure didn't settle, or rearranged the whole cell, and is left out. That near the conduction-band bottom, and at so high a charge, (−1/−2) may not lie in the gap at all, given the error of the correction for the cell's size.", "The levels on the other sites are only for information, and are from r²SCAN's energies in the first supercell, counted from HSE06's valence-band top. On O3 it costs 0.04 eV more in mid-gap, and has (+4/+2) at 2.32 eV; (+2/+1) at 2.63 eV; (+1/−1) at 3.59 eV; (−1/−2) at 4.73 eV, though that isn't settled. On O4 it costs 0.16 eV more in mid-gap, and has (+4/+2) at 2.30 eV; (+2/0) at 3.16 eV; (0/−1) at 3.80 eV; (−1/−2) at 4.58 eV. On O3 the levels aren't settled, since at a charge of +4 and +2 the whole cell rearranged. Started from the same rearrangement, the perfect supercell gains nothing that matters in PBEsol, so the rearrangement is the defect's own, and reaches too far for this cell. So a lower state on another site may have been missed.", "O₂ is taken as no richer than at 1000 K and 1 bar, and all else is at 0 K. With the Fermi level less than 1.39 eV above the valence-band top its energy is below zero, so it would form until it had pushed the Fermi level back.", "The size correction reaches 2.4 eV in the first supercell, so the energy at a charge of +4 is less sure. The level (−1/−2) lies inside r²SCAN's own conduction band, and would leave the gap if it moved with that edge to HSE06's. No charge more positive than +4 was calculated, though it may reach one, so a level may be missing, and the formation energy too high. At a charge of +3 and +2 the larger supercell changed the energy by far more than is usual, so the two cells may have relaxed to different structures, and the energies and levels there are less sure. Only the nearest neighbours are listed, so longer bonds may be left out. An element's sites are numbered in the order in which the structure lists them. HSE06 often makes so wide a gap too narrow, by a few tenths of an eV or, in the widest, by over 2 eV, so levels may lie further from one edge or both than is given, and one just inside the true gap may be missed. The edges' error also passes into the formation energies of charged states, and of those with a shallow or localised carrier."]}, "run_times": {"this_property": ["Our DFT code, r²SCAN single point (42 atoms, 20 k-points): 28 s on 4 vCPUs (Intel Xeon 6975P-C).", "Our DFT code, HSE06 single point with band energies (42 atoms, 16 k-points, bands at 3 k-points): 3.6 min on 16 vCPUs (AMD EPYC).", "Our DFT code, r²SCAN single point with band energies (42 atoms, 45 k-points, bands at 4 k-points): 58 s on 4 vCPUs (Intel Xeon 6975P-C).", "Our DFT code, r²SCAN DFPT Γ-point phonons, permittivity and Born charges with their ground state (42 atoms, 20 k-points, further k-points of its own for the field's response): 2.7 min on 16 vCPUs (AMD EPYC).", "pydefect, finite-size charge corrections, 148 runs: 1 to 4 s each on 4 vCPUs, summing to 5.4 min.", "Our DFT code, r²SCAN single point, 8 runs (84 atoms, 1 k-point): from 30 s to 3.3 min (spin-polarised, charged cell) on 4 vCPUs (Intel Xeon), summing to 9.0 min.", "Its runs, timed or not, include those on the perfect crystal, and any on an element, but not those behind its hull of competing phases."]}}